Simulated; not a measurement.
{"formula": "C11H12Cl4CuN2", "space_group": "C2/c", "property": "magnetic ground state among collinear orders", "method": {"name": "r²SCAN+rVV10", "program": "dft", "known_error": "On insulators without a U in our tests, it told rightly whether a magnet has a net moment or is an antiferromagnet in 124 of 135, missed measured ordered moments by 0.4 μB on average, and gave an order to 9 of 22 that really have none. Its competing phases and elements may have used any of our builds. Put on one zero, their energies agreed within 0.13 meV per atom in nine of ten, but about one magnetic run in fifty ended in another state."}, "notes": ["The moments are spins alone, and a site's is that within a sphere whose radius is about 0.4 of its atom's shortest bond.", "A label such as Cl1 counts that element's sites, in the structure's order.", "r²SCAN binds monovalent Cu in halides too weakly against divalent Cu and the metal, by 0.3 to 0.5 eV for each Cu atom in our tests against measurement. So it makes the real CuCl, CuBr and CuI unstable, and halides with less Cu too stable.", "Without a U, the gap in r²SCAN+rVV10 of a compound with moments on an open d shell can be several times too narrow."], "caution": "Some of these results are doubtful; see the notes after them.", "structure": {"cell": {"a": 9.6, "b": 9.782, "c": 14.878, "beta": 101.48}, "sites": [["N", "8f", 0.0357, 0.0125, 0.3326], ["H", "8f", 0.0913, 0.1358, 0.7452], ["H", "8f", 0.1186, 0.2306, 0.0458], ["H", "8f", 0.1198, 0.211, 0.5572], ["H", "8f", 0.1686, 0.0931, 0.1895], ["H", "8f", 0.1969, 0.4405, 0.489], ["H", "8f", 0.2406, 0.064, 0.8597], ["Cu", "4e", 0, 0.4953, 0.25], ["C", "4e", 0, 0.9276, 0.25], ["C", "8f", 0.036, 0.1675, 0.0641], ["C", "8f", 0.0656, 0.093, 0.1442], ["C", "8f", 0.0968, 0.1562, 0.4926], ["C", "8f", 0.1673, 0.0023, 0.3856], ["C", "8f", 0.1996, 0.0726, 0.4671], ["Cl", "8f", 0.0702, 0.3571, 0.8662], ["Cl", "8f", 0.1737, 0.3405, 0.2925]], "relaxed_in": "r²SCAN+rVV10", "starting_structure": "a measured one from the Crystallography Open Database"}, "values": {"magnetic_order": "ferromagnetic", "kind_of_order_is_decided_in_this_method": false, "net_moment_μB_per_formula_unit": 1.0, "magnetisation_T": 0.034, "site_moments_μB": {"Cu": 0.58, "Cl1": 0.07, "Cl2": 0.08}, "list_of_orders": [{"order": "spins opposed in none of the Cu–Cu pairs at 6.85 Å and half at 7.44 Å", "energy_meV_per_magnetic_atom": 0.0}, {"order": "spins opposed in none of the Cu–Cu pairs at 6.85 Å and all at 7.44 Å", "energy_meV_per_magnetic_atom": 0.0}, {"order": "parallel spins", "energy_meV_per_magnetic_atom": 0}, {"order": "spins opposed in half of the Cu–Cu pairs at 6.85 Å and half at 7.44 Å", "energy_meV_per_magnetic_atom": 0.0}, {"order": "spins opposed in all of the Cu–Cu pairs at 6.85 Å and none at 7.44 Å", "energy_meV_per_magnetic_atom": 0.1}]}, "ground_state": {"method": "r²SCAN+rVV10", "program": "dft", "energy_above_hull_meV_per_atom": 210}, "notes_on_the_results": {"notes": ["By their coarse meshes of k-points, the list's energies can be several meV off.", "The lowest orders that were compared lie within 1 meV per magnetic atom of each other, so in this method the crystal would order only below about 10 K, if at all, unless other pairs of spins couple more strongly.", "Its volume ends 5% smaller than in the measured structure from which it began. The calculation leaves out thermal and zero-point expansion.", "The magnetic order is undecided, since the lowest states are too close to rank with confidence. One of them has opposed spins and no net moment, and the values are for another.", "This is the lowest state found from ten collinear starts. The list's distances and energies, per Cu, are from rougher runs with fewer k-points, on the structure relaxed from parallel spins. The list leaves out further states, from 0.0 up."]}}